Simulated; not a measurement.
{"formula": "Ba2Mg4Sn3Ge", "space_group": "P-4m2", "property": "plasma frequency and Fermi velocity", "method": {"name": "r²SCAN", "program": "The DFT code and BoltzTraP2 26.3.1", "known_error": "In our tests on 28 metals, its plasma frequencies missed the measured ones by 13% in the median and were mostly too high, most of all in the magnets Fe and FeSn, at 1.7 and 2.6 times the measured."}, "notes": ["BoltzTraP2 interpolated the bands from 3200 irreducible k-points. The sums over the Fermi surface are at 300 K, without spin–orbit coupling. The plasma frequency is Drude's, unscreened. All electrons are taken to have one mean free path λ, which isn't calculated. Correlations that make electrons heavier are left out."], "values": {"plasma_frequency_eV": 4.21, "rms_fermi_velocity_1e5_m_per_s": 9.24, "resistivity_times_mean_free_path_1e-16_ohm_m2": 28.8, "lowest_plasma_frequency_eV": 0.67, "highest_plasma_frequency_eV": 5.13, "resistivity_times_mean_free_path_along_best_axis_1e-16_ohm_m2": 19.5, "resistivity_times_mean_free_path_along_worst_axis_1e-16_ohm_m2": 599}, "structure": {"cell": {"a": 4.846, "c": 12.049}, "sites": [["Ba", "2g", 0, 0.5, 0.2581], ["Mg", "1a", 0, 0, 0], ["Mg", "1b", 0.5, 0.5, 0], ["Mg", "2g", 0, 0.5, 0.6263], ["Sn", "1c", 0.5, 0.5, 0.5], ["Sn", "2g", 0, 0.5, 0.8614], ["Ge", "1d", 0, 0, 0.5]], "relaxed_in": "r²SCAN", "starting_structure": "a calculated one from the Alexandria database"}, "ground_state": {"method": "r²SCAN", "program": "dft", "energy_above_hull_meV_per_atom": 33, "magnetic_order": "none"}, "notes_on_the_results": {"notes": ["The plasma frequency is 5.13 eV in the ab plane and 0.67 along c, with a root mean square of 4.21. On their own k-mesh, these sums have 0.22 states per eV and atom at the Fermi level.", "The resistivity times λ is 19.5 × 10⁻¹⁶ Ω m² in the ab plane and 599 along c, with a harmonic mean of 28.8."]}, "run_times": {"this_property": ["r²SCAN single point with band energies (10 atoms, 192 k-points, bands at 40 k-points): 29 s on 4 vCPUs (AMD EPYC).", "r²SCAN single point with band energies, 11 runs (10 atoms, 192 k-points): from 14 s (bands at 84 k-points) to 68 s (bands at 1,600 k-points) on 16 vCPUs, summing to 6.3 min.", "BoltzTraP2, band interpolation and Boltzmann transport, 5 runs (10 atoms, 6 bands): from 6 s (40 irreducible k-points) to 19 s (1,245 irreducible k-points) on 4 vCPUs (AMD EPYC), summing to 49 s.", "BoltzTraP2, band interpolation and Boltzmann transport (10 atoms, 6 bands, 3,200 irreducible k-points): 52 s on 32 vCPUs (AMD EPYC).", "Together these used 2.2 vCPU-hours."]}}